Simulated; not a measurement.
{"material": "amorphous La₂Ti₂O₇ on GaN", "family": "amorphous insulators on GaN and silicon carbide", "design": {"channel": "GaN", "host": "Ti", "guest": "La", "share": 0.5, "nitrogen": 0}, "what": "one periodic stack of amorphous La₂Ti₂O₇ and GaN(0001), with two interfaces", "formula": "Ga120La18Ti18H18N120O72", "method": "Quenched from the melt with the learned potential PET-MAD, and partly relaxed in r²SCAN with the channel's inner planes held. The barriers use this stack's line-up, HSE06 edges for the channel, and dielectric-dependent PBE0 edges for the vibrating glass. The channel is two mirrored halves, whose backs are capped with hydrogen and face each other across a gap.", "check_against_measurements": {"summary": "Barriers for holes were compared with 18 photoemission values from three groups, mostly of simple oxides on GaN. A change of insulator within one group's values was 0.63 eV off, against 1.03 eV for predicting no change, but among the metal oxides alone it was hardly better than predicting no change. Barriers for electrons failed the same check (1.6 eV off, no better than no change), and oxynitrides, the interface's own dipole and the other properties are unchecked.", "properties": {"barrier for holes": {"bar": "missed, with an error in a change of 0.63 eV, where 0.5 was allowed and predicting no change gives 1.03", "least_change_taken_as_resolved": "0.65 eV"}}, "failed": {"barrier for electrons": "an error in a change of 1.63 eV, against a bar of 0.50 and 1.60 for predicting no change"}}, "known_limit": "Against 12 measured cases on GaN and SiC, ten of this method's conduction edges were within about 0.8 eV, as often high as low. MgO's was about 3 eV too low, and that of an oxide of Al and Ti 1.5 eV too high. So a change in the barrier for electrons between insulators was no better than predicting none.", "caveats": ["By our own rule, a cell is partly crystallised if its cations' strongest Bragg peak is over half a perfect crystal's. Glassy ones have 0.15 to 0.4 of it, and some lie between.", "The hybrid's gaps of these glasses can miss those of real films by about 2 eV either way. Silica's is 9.9 eV against a measured 8.9 (Afanas'ev and Stesmans, 2000), and MgO's barriers on GaN are 2.3 eV for holes and 0.1 for electrons, against a measured 1.2 and 2.8 (Supardan and colleagues, 2019)."], "against_photoemission": "This very pair wasn't compared. In the check's La₂O₃ on GaN, the barrier for holes is 0.97 eV below one group's measured value. In the check's TiO₂ on GaN, the insulator's conduction edge over the channel's valence edge is 0.53 eV above one group's measured value, and the barrier for holes is 0.34 eV above one group's measured value. This design may miss by another amount.", "quench_ps": 13.8, "partly_crystallised": false, "strongest_bragg_peak_of_the_cations": 0.441, "barriers_ev": {"electrons": 1.507, "holes": 0.429}, "r2scan_gap_at_one_k_point_ev": 1.895, "largest_force_left_ev_angstrom": 0.574, "structure_from_learned_potential": {"lattice_angstrom": [[9.567, 5.524, 0.0], [-9.567, 5.524, 0.0], [0.0, 0.0, 45.605]], "sites_fractional": [["Ga", 0.9961, 0.4979, 0.6172], ["Ga", 0.1654, 0.8344, 0.6159], ["Ga", 0.0032, 0.0037, 0.6138], ["Ga", 0.1696, 0.3346, 0.6123], ["Ga", 0.3332, 0.669, 0.6143], ["Ga", 0.335, 0.1698, 0.6136], ["Ga", 0.5004, 0.5029, 0.6163], ["Ga", 0.6628, 0.8334, 0.6154], ["Ga", 0.5027, 0.0031, 0.6152], ["Ga", 0.6672, 0.3382, 0.6136], ["Ga", 0.8337, 0.6709, 0.6132], ["Ga", 0.8374, 0.1698, 0.6142], ["N", 0.1626, 0.6648, 0.6026], ["N", 0.3343, 0.001, 0.602], ["N", 0.1684, 0.1677, 0.5995], ["N", 0.3363, 0.5041, 0.6008], ["N", 0.4987, 0.8359, 0.6004], ["N", 0.5003, 0.3375, 0.6003], ["N", 0.6654, 0.668, 0.6013], ["N", 0.8326, 0.9995, 0.6018], ["N", 0.6693, 0.1708, 0.6017], ["N", 0.8359, 0.5037, 0.601], ["N", 0.0005, 0.8359, 0.6004], ["N", 0.0034, 0.3388, 0.6007], ["Ga", 0.1656, 0.6659, 0.5589], ["Ga", 0.3334, 0.9997, 0.5586], ["Ga", 0.1669, 0.1665, 0.5573], ["Ga", 0.3346, 0.501, 0.558], ["Ga", 0.4999, 0.8336, 0.558], ["Ga", 0.5, 0.3344, 0.5579], ["Ga", 0.6659, 0.6665, 0.5583], ["Ga", 0.833, 0.9994, 0.5584], ["Ga", 0.6668, 0.1669, 0.5583], ["Ga", 0.8344, 0.5006, 0.5581], ["Ga", 0.0004, 0.8337, 0.5579], ["Ga", 0.0005, 0.3349, 0.558], ["N", 0.0, 0.5, 0.5442], ["N", 0.1667, 0.8333, 0.5442], ["N", 0.0, 0.0, 0.5442], ["N", 0.1667, 0.3333, 0.5442], ["N", 0.3333, 0.6667, 0.5442], ["N", 0.3333, 0.1667, 0.5442], ["N", 0.5, 0.5, 0.5442], ["N", 0.6667, 0.8333, 0.5442], ["N", 0.5, 0.0, 0.5442], ["N", 0.6667, 0.3333, 0.5442], ["N", 0.8333, 0.6667, 0.5442], ["N", 0.8333, 0.1667, 0.5442], ["Ga", 0.0, 0.5, 0.5013], ["Ga", 0.1667, 0.8333, 0.5013], ["Ga", 0.0, 0.0, 0.5013], ["Ga", 0.1667, 0.3333, 0.5013], ["Ga", 0.3333, 0.6667, 0.5013], ["Ga", 0.3333, 0.1667, 0.5013], ["Ga", 0.5, 0.5, 0.5013], ["Ga", 0.6667, 0.8333, 0.5013], ["Ga", 0.5, 0.0, 0.5013], ["Ga", 0.6667, 0.3333, 0.5013], ["Ga", 0.8333, 0.6667, 0.5013], ["Ga", 0.8333, 0.1667, 0.5013], ["N", 0.1667, 0.6667, 0.4873], ["N", 0.3333, 1.0, 0.4873], ["N", 0.1667, 0.1667, 0.4873], ["N", 0.3333, 0.5, 0.4873], ["N", 0.5, 0.8333, 0.4873], ["N", 0.5, 0.3333, 0.4873], ["N", 0.6667, 0.6667, 0.4873], ["N", 0.8333, 1.0, 0.4873], ["N", 0.6667, 0.1667, 0.4873], ["N", 0.8333, 0.5, 0.4873], ["N", 0.0, 0.8333, 0.4873], ["N", 1.0, 0.3333, 0.4873], ["Ga", 0.1667, 0.6667, 0.4444], ["Ga", 0.3333, 1.0, 0.4444], ["Ga", 0.1667, 0.1667, 0.4444], ["Ga", 0.3333, 0.5, 0.4444], ["Ga", 0.5, 0.8333, 0.4444], ["Ga", 0.5, 0.3333, 0.4444], ["Ga", 0.6667, 0.6667, 0.4444], ["Ga", 0.8333, 1.0, 0.4444], ["Ga", 0.6667, 0.1667, 0.4444], ["Ga", 0.8333, 0.5, 0.4444], ["Ga", 0.0, 0.8333, 0.4444], ["Ga", 1.0, 0.3333, 0.4444], ["N", 0.0, 0.5, 0.4303], ["N", 0.1667, 0.8333, 0.4303], ["N", 0.0, 0.0, 0.4303], ["N", 0.1667, 0.3333, 0.4303], ["N", 0.3333, 0.6667, 0.4303], ["N", 0.3333, 0.1667, 0.4303], ["N", 0.5, 0.5, 0.4303], ["N", 0.6667, 0.8333, 0.4303], ["N", 0.5, 0.0, 0.4303], ["N", 0.6667, 0.3333, 0.4303], ["N", 0.8333, 0.6667, 0.4303], ["N", 0.8333, 0.1667, 0.4303], ["Ga", 0.0, 0.5, 0.3874], ["Ga", 0.1667, 0.8333, 0.3874], ["Ga", 0.0, 0.0, 0.3874], ["Ga", 0.1667, 0.3333, 0.3874], ["Ga", 0.3333, 0.6667, 0.3874], ["Ga", 0.3333, 0.1667, 0.3874], ["Ga", 0.5, 0.5, 0.3874], ["Ga", 0.6667, 0.8333, 0.3874], ["Ga", 0.5, 0.0, 0.3874], ["Ga", 0.6667, 0.3333, 0.3874], ["Ga", 0.8333, 0.6667, 0.3874], ["Ga", 0.8333, 0.1667, 0.3874], ["N", 0.1667, 0.6667, 0.3734], ["N", 0.3333, 1.0, 0.3734], ["N", 0.1667, 0.1667, 0.3734], ["N", 0.3333, 0.5, 0.3734], ["N", 0.5, 0.8333, 0.3734], ["N", 0.5, 0.3333, 0.3734], ["N", 0.6667, 0.6667, 0.3734], ["N", 0.8333, 1.0, 0.3734], ["N", 0.6667, 0.1667, 0.3734], ["N", 0.8333, 0.5, 0.3734], ["N", 0.0, 0.8333, 0.3734], ["N", 1.0, 0.3333, 0.3734], ["H", 0.3333, 1.0, 0.351], ["H", 0.1667, 0.1667, 0.351], ["H", 0.3333, 0.5, 0.351], ["H", 0.5, 0.8333, 0.351], ["H", 0.6667, 0.6667, 0.351], ["H", 0.6667, 0.1667, 0.351], ["H", 0.8333, 0.5, 0.351], ["H", 0.0, 0.8333, 0.351], ["H", 1.0, 0.3333, 0.351], ["Ga", 0.9936, 0.4988, 0.001], ["Ga", 0.1654, 0.8333, 0.0082], ["Ga", 0.0048, 0.0066, 0.9967], ["Ga", 0.1645, 0.3308, 0.0006], ["Ga", 0.3331, 0.6651, 0.0035], ["Ga", 0.3349, 0.1669, 0.9988], ["Ga", 0.4969, 0.4969, 0.0002], ["Ga", 0.6683, 0.8318, 0.9995], ["Ga", 0.5002, 0.9997, 0.0023], ["Ga", 0.6658, 0.3326, 0.999], ["Ga", 0.8288, 0.6657, 0.0], ["Ga", 0.8297, 0.1654, 0.9989], ["N", 0.1634, 0.6647, 0.0154], ["N", 0.3328, 0.9992, 0.0149], ["N", 0.1683, 0.1675, 0.014], ["N", 0.3314, 0.4971, 0.0148], ["N", 0.5011, 0.8325, 0.0143], ["N", 0.501, 0.3331, 0.0138], ["N", 0.6636, 0.6647, 0.0146], ["N", 0.8349, 0.0, 0.0128], ["N", 0.6657, 0.1669, 0.0149], ["N", 0.8304, 0.5008, 0.014], ["N", 0.9978, 0.835, 0.0128], ["N", 0.997, 0.3327, 0.0135], ["Ga", 0.1659, 0.6649, 0.0585], ["Ga", 0.3352, 0.0022, 0.0581], ["Ga", 0.1668, 0.1664, 0.0565], ["Ga", 0.3334, 0.4985, 0.0575], ["Ga", 0.5014, 0.8337, 0.0574], ["Ga", 0.5006, 0.3335, 0.0566], ["Ga", 0.6657, 0.6663, 0.057], ["Ga", 0.8339, 0.0003, 0.056], ["Ga", 0.6677, 0.1677, 0.0571], ["Ga", 0.8323, 0.4997, 0.0569], ["Ga", 0.9974, 0.8341, 0.0573], ["Ga", 0.9994, 0.3325, 0.0567], ["N", 0.0, 0.5, 0.071], ["N", 0.1667, 0.8333, 0.071], ["N", 0.0, 0.0, 0.071], ["N", 0.1667, 0.3333, 0.071], ["N", 0.3333, 0.6667, 0.071], ["N", 0.3333, 0.1667, 0.071], ["N", 0.5, 0.5, 0.071], ["N", 0.6667, 0.8333, 0.071], ["N", 0.5, 0.0, 0.071], ["N", 0.6667, 0.3333, 0.071], ["N", 0.8333, 0.6667, 0.071], ["N", 0.8333, 0.1667, 0.071], ["Ga", 0.0, 0.5, 0.1139], ["Ga", 0.1667, 0.8333, 0.1139], ["Ga", 0.0, 0.0, 0.1139], ["Ga", 0.1667, 0.3333, 0.1139], ["Ga", 0.3333, 0.6667, 0.1139], ["Ga", 0.3333, 0.1667, 0.1139], ["Ga", 0.5, 0.5, 0.1139], ["Ga", 0.6667, 0.8333, 0.1139], ["Ga", 0.5, 0.0, 0.1139], ["Ga", 0.6667, 0.3333, 0.1139], ["Ga", 0.8333, 0.6667, 0.1139], ["Ga", 0.8333, 0.1667, 0.1139], ["N", 0.1667, 0.6667, 0.1279], ["N", 0.3333, 1.0, 0.1279], ["N", 0.1667, 0.1667, 0.1279], ["N", 0.3333, 0.5, 0.1279], ["N", 0.5, 0.8333, 0.1279], ["N", 0.5, 0.3333, 0.1279], ["N", 0.6667, 0.6667, 0.1279], ["N", 0.8333, 1.0, 0.1279], ["N", 0.6667, 0.1667, 0.1279], ["N", 0.8333, 0.5, 0.1279], ["N", 0.0, 0.8333, 0.1279], ["N", 1.0, 0.3333, 0.1279], ["Ga", 0.1667, 0.6667, 0.1708], ["Ga", 0.3333, 1.0, 0.1708], ["Ga", 0.1667, 0.1667, 0.1708], ["Ga", 0.3333, 0.5, 0.1708], ["Ga", 0.5, 0.8333, 0.1708], ["Ga", 0.5, 0.3333, 0.1708], ["Ga", 0.6667, 0.6667, 0.1708], ["Ga", 0.8333, 1.0, 0.1708], ["Ga", 0.6667, 0.1667, 0.1708], ["Ga", 0.8333, 0.5, 0.1708], ["Ga", 0.0, 0.8333, 0.1708], ["Ga", 1.0, 0.3333, 0.1708], ["N", 0.0, 0.5, 0.1849], ["N", 0.1667, 0.8333, 0.1849], ["N", 0.0, 0.0, 0.1849], ["N", 0.1667, 0.3333, 0.1849], ["N", 0.3333, 0.6667, 0.1849], ["N", 0.3333, 0.1667, 0.1849], ["N", 0.5, 0.5, 0.1849], ["N", 0.6667, 0.8333, 0.1849], ["N", 0.5, 0.0, 0.1849], ["N", 0.6667, 0.3333, 0.1849], ["N", 0.8333, 0.6667, 0.1849], ["N", 0.8333, 0.1667, 0.1849], ["Ga", 0.0, 0.5, 0.2278], ["Ga", 0.1667, 0.8333, 0.2278], ["Ga", 0.0, 0.0, 0.2278], ["Ga", 0.1667, 0.3333, 0.2278], ["Ga", 0.3333, 0.6667, 0.2278], ["Ga", 0.3333, 0.1667, 0.2278], ["Ga", 0.5, 0.5, 0.2278], ["Ga", 0.6667, 0.8333, 0.2278], ["Ga", 0.5, 0.0, 0.2278], ["Ga", 0.6667, 0.3333, 0.2278], ["Ga", 0.8333, 0.6667, 0.2278], ["Ga", 0.8333, 0.1667, 0.2278], ["N", 0.1667, 0.6667, 0.2418], ["N", 0.3333, 1.0, 0.2418], ["N", 0.1667, 0.1667, 0.2418], ["N", 0.3333, 0.5, 0.2418], ["N", 0.5, 0.8333, 0.2418], ["N", 0.5, 0.3333, 0.2418], ["N", 0.6667, 0.6667, 0.2418], ["N", 0.8333, 1.0, 0.2418], ["N", 0.6667, 0.1667, 0.2418], ["N", 0.8333, 0.5, 0.2418], ["N", 0.0, 0.8333, 0.2418], ["N", 1.0, 0.3333, 0.2418], ["H", 0.3333, 1.0, 0.2642], ["H", 0.1667, 0.1667, 0.2642], ["H", 0.3333, 0.5, 0.2642], ["H", 0.5, 0.8333, 0.2642], ["H", 0.6667, 0.6667, 0.2642], ["H", 0.6667, 0.1667, 0.2642], ["H", 0.8333, 0.5, 0.2642], ["H", 0.0, 0.8333, 0.2642], ["H", 1.0, 0.3333, 0.2642], ["O", 0.694, 0.564, 0.9087], ["O", 0.5812, 0.6143, 0.7478], ["O", 0.6271, 0.3187, 0.8401], ["La", 0.1362, 0.3883, 0.8684], ["Ti", 0.3245, 0.5041, 0.6798], ["Ti", 0.9216, 0.4049, 0.7673], ["O", 0.5116, 0.6662, 0.8065], ["O", 0.0429, 0.1986, 0.699], ["La", 0.4664, 0.8102, 0.9286], ["La", 0.7255, 0.228, 0.8708], ["Ti", 0.9533, 0.3034, 0.6835], ["O", 0.7626, 0.6113, 0.7865], ["O", 0.6626, 0.8095, 0.959], ["O", 0.7549, 0.8862, 0.8606], ["O", 0.6633, 0.3729, 0.6534], ["O", 0.7086, 0.0856, 0.8224], ["O", 0.6711, 0.0513, 0.9103], ["O", 0.8861, 0.1961, 0.6529], ["O", 0.4957, 0.5026, 0.9591], ["Ti", 0.5944, 0.0909, 0.7106], ["La", 0.4811, 0.4165, 0.8452], ["O", 0.3424, 0.3399, 0.6986], ["O", 0.5188, 0.9918, 0.6556], ["La", 0.1657, 0.6627, 0.716], ["La", 0.2541, 0.2282, 0.926], ["La", 0.848, 0.5334, 0.8279], ["O", 0.795, 0.2097, 0.7059], ["O", 0.8107, 0.6621, 0.9596], ["O", 0.5908, 0.0801, 0.7485], ["O", 0.8026, 0.1526, 0.9587], ["O", 0.5048, 0.0005, 0.9615], ["O", 0.1919, 0.8421, 0.7507], ["Ti", 0.8935, 0.1799, 0.8127], ["Ti", 0.183, 0.1913, 0.6783], ["La", 0.8608, 0.014, 0.9251], ["O", 0.0462, 0.0189, 0.6537], ["O", 0.7325, 0.8797, 0.7708], ["O", 0.022, 0.7657, 0.8367], ["Ti", 0.0318, 0.8707, 0.6784], ["La", 0.5414, 0.8636, 0.8401], ["O", 0.536, 0.1805, 0.9083], ["O", 0.0237, 0.0333, 0.9573], ["O", 0.9113, 0.8169, 0.896], ["O", 0.7415, 0.3449, 0.7786], ["O", 0.3566, 0.1977, 0.6543], ["Ti", 0.4908, 0.8397, 0.6757], ["O", 0.4788, 0.0353, 0.8541], ["O", 0.3293, 0.8623, 0.901], ["O", 0.9755, 0.6836, 0.699], ["Ti", 0.2146, 0.0086, 0.7386], ["O", 0.0091, 0.5208, 0.96], ["O", 0.6849, 0.4932, 0.7014], ["O", 0.4934, 0.5013, 0.6578], ["O", 0.4072, 0.8923, 0.7073], ["Ti", 0.3157, 0.5784, 0.8037], ["O", 0.3647, 0.1497, 0.7552], ["La", 0.8787, 0.0426, 0.7333], ["O", 0.4416, 0.9013, 0.7973], ["O", 0.1811, 0.0232, 0.6988], ["O", 0.9454, 0.2447, 0.7741], ["Ti", 0.6473, 0.6342, 0.9406], ["Ti", 0.3903, 0.0346, 0.8882], ["O", 0.3419, 0.6702, 0.6552], ["O", 0.2567, 0.4061, 0.8191], ["La", 0.9214, 0.6102, 0.9174], ["O", 0.2825, 0.6657, 0.8326], ["O", 0.1746, 0.5382, 0.9093], ["O", 0.163, 0.3501, 0.9595], ["Ti", 0.8402, 0.5408, 0.677], ["Ti", 0.6383, 0.1533, 0.9421], ["O", 0.8928, 0.8758, 0.7033], ["O", 0.6445, 0.9263, 0.7072], ["O", 0.9484, 0.4664, 0.6595], ["O", 0.9595, 0.4627, 0.7305], ["La", 0.2184, 0.2071, 0.7895], ["O", 0.0337, 0.1771, 0.8945], ["O", 0.4276, 0.651, 0.704], ["O", 0.686, 0.32, 0.9592], ["O", 0.53, 0.2174, 0.7037], ["O", 0.2492, 0.0458, 0.8154], ["O", 0.3089, 0.6555, 0.9632], ["O", 0.935, 0.3261, 0.8356], ["La", 0.5908, 0.3966, 0.7507], ["O", 0.6313, 0.8146, 0.6552], ["O", 0.4657, 0.3459, 0.7951], ["O", 0.6017, 0.7277, 0.9065], ["La", 0.053, 0.9732, 0.8552], ["O", 0.6948, 0.6149, 0.8487], ["Ti", 0.6664, 0.6969, 0.7814], ["La", 0.494, 0.8276, 0.7525], ["La", 0.1896, 0.8, 0.8029], ["O", 0.2788, 0.6226, 0.7676], ["O", 0.8372, 0.6798, 0.6547], ["La", 0.5161, 0.1424, 0.8022], ["O", 0.0151, 0.5533, 0.7912], ["O", 0.3434, 0.1611, 0.96], ["O", 0.2466, 0.069, 0.8865], ["O", 0.1533, 0.4639, 0.6927], ["O", 0.0812, 0.0378, 0.7543], ["O", 0.0132, 0.1211, 0.8231], ["O", 0.3291, 0.3806, 0.882], ["La", 0.6718, 0.7028, 0.6948], ["Ti", 0.1564, 0.5037, 0.9467], ["O", 0.1402, 0.8254, 0.6555], ["Ti", 0.5048, 0.3285, 0.6761], ["Ti", 0.735, 0.7323, 0.8797], ["O", 0.8767, 0.4617, 0.881], ["O", 0.1972, 0.3278, 0.6522]]}, "structure_after_r2scan": {"lattice_angstrom": [[9.567, 5.524, 0.0], [-9.567, 5.524, 0.0], [0.0, 0.0, 45.605]], "sites_fractional": [["Ga", 0.9983, 0.4994, 0.6172], ["Ga", 0.1654, 0.8312, 0.6169], ["Ga", 0.0036, 0.0018, 0.6134], ["Ga", 0.17, 0.3317, 0.6135], ["Ga", 0.3326, 0.6678, 0.6145], ["Ga", 0.3357, 0.1674, 0.6144], ["Ga", 0.5003, 0.5003, 0.6167], ["Ga", 0.6644, 0.8309, 0.6149], ["Ga", 0.5046, 0.0014, 0.6149], ["Ga", 0.6687, 0.3363, 0.614], ["Ga", 0.8335, 0.6663, 0.6149], ["Ga", 0.8378, 0.1711, 0.6166], ["N", 0.1638, 0.6648, 0.6019], ["N", 0.3341, 0.9982, 0.6023], ["N", 0.1698, 0.1662, 0.5996], ["N", 0.3358, 0.5018, 0.6013], ["N", 0.4998, 0.8333, 0.6001], ["N", 0.5011, 0.3353, 0.6008], ["N", 0.6668, 0.6648, 0.6014], ["N", 0.8337, 0.0013, 0.6024], ["N", 0.671, 0.1698, 0.6016], ["N", 0.8359, 0.5017, 0.601], ["N", 0.0, 0.8324, 0.601], ["N", 0.0041, 0.3369, 0.6016], ["Ga", 0.1658, 0.6662, 0.5589], ["Ga", 0.333, 0.9992, 0.5589], ["Ga", 0.1674, 0.1667, 0.5575], ["Ga", 0.3344, 0.5007, 0.5585], ["Ga", 0.4998, 0.8331, 0.558], ["Ga", 0.5001, 0.3342, 0.5583], ["Ga", 0.6665, 0.666, 0.5586], ["Ga", 0.833, 0.0004, 0.5588], ["Ga", 0.6674, 0.167, 0.5586], ["Ga", 0.8343, 0.5006, 0.5584], ["Ga", 0.0001, 0.8327, 0.5584], ["Ga", 0.0005, 0.3345, 0.5587], ["N", 0.0, 0.5, 0.5442], ["N", 0.1667, 0.8333, 0.5442], ["N", 0.0, 0.0, 0.5442], ["N", 0.1667, 0.3333, 0.5442], ["N", 0.3333, 0.6667, 0.5442], ["N", 0.3333, 0.1667, 0.5442], ["N", 0.5, 0.5, 0.5442], ["N", 0.6667, 0.8333, 0.5442], ["N", 0.5, 0.0, 0.5442], ["N", 0.6667, 0.3333, 0.5442], ["N", 0.8333, 0.6667, 0.5442], ["N", 0.8333, 0.1667, 0.5442], ["Ga", 0.0, 0.5, 0.5013], ["Ga", 0.1667, 0.8333, 0.5013], ["Ga", 0.0, 0.0, 0.5013], ["Ga", 0.1667, 0.3333, 0.5013], ["Ga", 0.3333, 0.6667, 0.5013], ["Ga", 0.3333, 0.1667, 0.5013], ["Ga", 0.5, 0.5, 0.5013], ["Ga", 0.6667, 0.8333, 0.5013], ["Ga", 0.5, 0.0, 0.5013], ["Ga", 0.6667, 0.3333, 0.5013], ["Ga", 0.8333, 0.6667, 0.5013], ["Ga", 0.8333, 0.1667, 0.5013], ["N", 0.1667, 0.6667, 0.4873], ["N", 0.3333, 1.0, 0.4873], ["N", 0.1667, 0.1667, 0.4873], ["N", 0.3333, 0.5, 0.4873], ["N", 0.5, 0.8333, 0.4873], ["N", 0.5, 0.3333, 0.4873], ["N", 0.6667, 0.6667, 0.4873], ["N", 0.8333, 1.0, 0.4873], ["N", 0.6667, 0.1667, 0.4873], ["N", 0.8333, 0.5, 0.4873], ["N", 0.0, 0.8333, 0.4873], ["N", 1.0, 0.3333, 0.4873], ["Ga", 0.1667, 0.6667, 0.4444], ["Ga", 0.3333, 1.0, 0.4444], ["Ga", 0.1667, 0.1667, 0.4444], ["Ga", 0.3333, 0.5, 0.4444], ["Ga", 0.5, 0.8333, 0.4444], ["Ga", 0.5, 0.3333, 0.4444], ["Ga", 0.6667, 0.6667, 0.4444], ["Ga", 0.8333, 1.0, 0.4444], ["Ga", 0.6667, 0.1667, 0.4444], ["Ga", 0.8333, 0.5, 0.4444], ["Ga", 0.0, 0.8333, 0.4444], ["Ga", 1.0, 0.3333, 0.4444], ["N", 0.0, 0.5, 0.4303], ["N", 0.1667, 0.8333, 0.4303], ["N", 0.0, 0.0, 0.4303], ["N", 0.1667, 0.3333, 0.4303], ["N", 0.3333, 0.6667, 0.4303], ["N", 0.3333, 0.1667, 0.4303], ["N", 0.5, 0.5, 0.4303], ["N", 0.6667, 0.8333, 0.4303], ["N", 0.5, 0.0, 0.4303], ["N", 0.6667, 0.3333, 0.4303], ["N", 0.8333, 0.6667, 0.4303], ["N", 0.8333, 0.1667, 0.4303], ["Ga", 0.0, 0.5, 0.3874], ["Ga", 0.1667, 0.8333, 0.3874], ["Ga", 0.0, 0.0, 0.3874], ["Ga", 0.1667, 0.3333, 0.3874], ["Ga", 0.3333, 0.6667, 0.3874], ["Ga", 0.3333, 0.1667, 0.3874], ["Ga", 0.5, 0.5, 0.3874], ["Ga", 0.6667, 0.8333, 0.3874], ["Ga", 0.5, 0.0, 0.3874], ["Ga", 0.6667, 0.3333, 0.3874], ["Ga", 0.8333, 0.6667, 0.3874], ["Ga", 0.8333, 0.1667, 0.3874], ["N", 0.1667, 0.6667, 0.3734], ["N", 0.3333, 1.0, 0.3734], ["N", 0.1667, 0.1667, 0.3734], ["N", 0.3333, 0.5, 0.3734], ["N", 0.5, 0.8333, 0.3734], ["N", 0.5, 0.3333, 0.3734], ["N", 0.6667, 0.6667, 0.3734], ["N", 0.8333, 1.0, 0.3734], ["N", 0.6667, 0.1667, 0.3734], ["N", 0.8333, 0.5, 0.3734], ["N", 0.0, 0.8333, 0.3734], ["N", 1.0, 0.3333, 0.3734], ["H", 0.3333, 1.0, 0.351], ["H", 0.1667, 0.1667, 0.351], ["H", 0.3333, 0.5, 0.351], ["H", 0.5, 0.8333, 0.351], ["H", 0.6667, 0.6667, 0.351], ["H", 0.6667, 0.1667, 0.351], ["H", 0.8333, 0.5, 0.351], ["H", 0.0, 0.8333, 0.351], ["H", 1.0, 0.3333, 0.351], ["Ga", 0.9959, 0.4992, 0.0007], ["Ga", 0.1662, 0.834, 0.0073], ["Ga", 0.0041, 0.0062, 0.9967], ["Ga", 0.1658, 0.3314, 0.0001], ["Ga", 0.3354, 0.6672, 0.0039], ["Ga", 0.335, 0.1681, 0.998], ["Ga", 0.497, 0.4979, 0.0003], ["Ga", 0.6665, 0.8315, 0.999], ["Ga", 0.5004, 0.9998, 0.0012], ["Ga", 0.667, 0.3325, 0.9977], ["Ga", 0.8279, 0.6657, 0.9996], ["Ga", 0.8296, 0.1646, 0.9979], ["N", 0.1645, 0.6658, 0.0154], ["N", 0.3337, 0.0002, 0.0145], ["N", 0.1684, 0.1677, 0.0138], ["N", 0.3314, 0.4977, 0.0151], ["N", 0.5022, 0.8346, 0.0147], ["N", 0.5026, 0.3337, 0.0134], ["N", 0.6639, 0.6656, 0.0147], ["N", 0.8341, 0.9997, 0.0127], ["N", 0.6661, 0.1673, 0.0142], ["N", 0.8315, 0.5008, 0.0135], ["N", 0.998, 0.8345, 0.0128], ["N", 0.9973, 0.3319, 0.0132], ["Ga", 0.1659, 0.6652, 0.0582], ["Ga", 0.3354, 0.0023, 0.0576], ["Ga", 0.1669, 0.1667, 0.0563], ["Ga", 0.3332, 0.4984, 0.0574], ["Ga", 0.5018, 0.8344, 0.0572], ["Ga", 0.501, 0.3335, 0.0561], ["Ga", 0.6658, 0.6666, 0.0568], ["Ga", 0.8335, 0.0003, 0.0557], ["Ga", 0.6677, 0.1678, 0.0565], ["Ga", 0.8321, 0.4995, 0.0564], ["Ga", 0.9974, 0.834, 0.0569], ["Ga", 0.9992, 0.3321, 0.0563], ["N", 0.0, 0.5, 0.071], ["N", 0.1667, 0.8333, 0.071], ["N", 0.0, 0.0, 0.071], ["N", 0.1667, 0.3333, 0.071], ["N", 0.3333, 0.6667, 0.071], ["N", 0.3333, 0.1667, 0.071], ["N", 0.5, 0.5, 0.071], ["N", 0.6667, 0.8333, 0.071], ["N", 0.5, 0.0, 0.071], ["N", 0.6667, 0.3333, 0.071], ["N", 0.8333, 0.6667, 0.071], ["N", 0.8333, 0.1667, 0.071], ["Ga", 0.0, 0.5, 0.1139], ["Ga", 0.1667, 0.8333, 0.1139], ["Ga", 0.0, 0.0, 0.1139], ["Ga", 0.1667, 0.3333, 0.1139], ["Ga", 0.3333, 0.6667, 0.1139], ["Ga", 0.3333, 0.1667, 0.1139], ["Ga", 0.5, 0.5, 0.1139], ["Ga", 0.6667, 0.8333, 0.1139], ["Ga", 0.5, 0.0, 0.1139], ["Ga", 0.6667, 0.3333, 0.1139], ["Ga", 0.8333, 0.6667, 0.1139], ["Ga", 0.8333, 0.1667, 0.1139], ["N", 0.1667, 0.6667, 0.1279], ["N", 0.3333, 1.0, 0.1279], ["N", 0.1667, 0.1667, 0.1279], ["N", 0.3333, 0.5, 0.1279], ["N", 0.5, 0.8333, 0.1279], ["N", 0.5, 0.3333, 0.1279], ["N", 0.6667, 0.6667, 0.1279], ["N", 0.8333, 1.0, 0.1279], ["N", 0.6667, 0.1667, 0.1279], ["N", 0.8333, 0.5, 0.1279], ["N", 0.0, 0.8333, 0.1279], ["N", 1.0, 0.3333, 0.1279], ["Ga", 0.1667, 0.6667, 0.1708], ["Ga", 0.3333, 1.0, 0.1708], ["Ga", 0.1667, 0.1667, 0.1708], ["Ga", 0.3333, 0.5, 0.1708], ["Ga", 0.5, 0.8333, 0.1708], ["Ga", 0.5, 0.3333, 0.1708], ["Ga", 0.6667, 0.6667, 0.1708], ["Ga", 0.8333, 1.0, 0.1708], ["Ga", 0.6667, 0.1667, 0.1708], ["Ga", 0.8333, 0.5, 0.1708], ["Ga", 0.0, 0.8333, 0.1708], ["Ga", 1.0, 0.3333, 0.1708], ["N", 0.0, 0.5, 0.1849], ["N", 0.1667, 0.8333, 0.1849], ["N", 0.0, 0.0, 0.1849], ["N", 0.1667, 0.3333, 0.1849], ["N", 0.3333, 0.6667, 0.1849], ["N", 0.3333, 0.1667, 0.1849], ["N", 0.5, 0.5, 0.1849], ["N", 0.6667, 0.8333, 0.1849], ["N", 0.5, 0.0, 0.1849], ["N", 0.6667, 0.3333, 0.1849], ["N", 0.8333, 0.6667, 0.1849], ["N", 0.8333, 0.1667, 0.1849], ["Ga", 0.0, 0.5, 0.2278], ["Ga", 0.1667, 0.8333, 0.2278], ["Ga", 0.0, 0.0, 0.2278], ["Ga", 0.1667, 0.3333, 0.2278], ["Ga", 0.3333, 0.6667, 0.2278], ["Ga", 0.3333, 0.1667, 0.2278], ["Ga", 0.5, 0.5, 0.2278], ["Ga", 0.6667, 0.8333, 0.2278], ["Ga", 0.5, 0.0, 0.2278], ["Ga", 0.6667, 0.3333, 0.2278], ["Ga", 0.8333, 0.6667, 0.2278], ["Ga", 0.8333, 0.1667, 0.2278], ["N", 0.1667, 0.6667, 0.2418], ["N", 0.3333, 1.0, 0.2418], ["N", 0.1667, 0.1667, 0.2418], ["N", 0.3333, 0.5, 0.2418], ["N", 0.5, 0.8333, 0.2418], ["N", 0.5, 0.3333, 0.2418], ["N", 0.6667, 0.6667, 0.2418], ["N", 0.8333, 1.0, 0.2418], ["N", 0.6667, 0.1667, 0.2418], ["N", 0.8333, 0.5, 0.2418], ["N", 0.0, 0.8333, 0.2418], ["N", 1.0, 0.3333, 0.2418], ["H", 0.3333, 1.0, 0.2642], ["H", 0.1667, 0.1667, 0.2642], ["H", 0.3333, 0.5, 0.2642], ["H", 0.5, 0.8333, 0.2642], ["H", 0.6667, 0.6667, 0.2642], ["H", 0.6667, 0.1667, 0.2642], ["H", 0.8333, 0.5, 0.2642], ["H", 0.0, 0.8333, 0.2642], ["H", 1.0, 0.3333, 0.2642], ["O", 0.6724, 0.5407, 0.9099], ["O", 0.5434, 0.5812, 0.7482], ["O", 0.6277, 0.2814, 0.8392], ["La", 0.131, 0.3927, 0.8704], ["Ti", 0.3232, 0.4722, 0.6818], ["Ti", 0.8927, 0.3699, 0.7557], ["O", 0.5134, 0.6312, 0.8099], ["O", 0.0389, 0.181, 0.6998], ["La", 0.4568, 0.8028, 0.9248], ["La", 0.7359, 0.1995, 0.8689], ["Ti", 0.9533, 0.2926, 0.6889], ["O", 0.7446, 0.5809, 0.7806], ["O", 0.6537, 0.8077, 0.9589], ["O", 0.7694, 0.8485, 0.8553], ["O", 0.6704, 0.3619, 0.6542], ["O", 0.7157, 0.0688, 0.82], ["O", 0.662, 0.0313, 0.9107], ["O", 0.8741, 0.2079, 0.6559], ["O", 0.4923, 0.5056, 0.9599], ["Ti", 0.5954, 0.0649, 0.7125], ["La", 0.46, 0.3594, 0.8513], ["O", 0.3402, 0.3241, 0.6999], ["O", 0.5311, 0.9902, 0.6543], ["La", 0.1696, 0.6693, 0.6977], ["La", 0.2363, 0.2105, 0.9241], ["La", 0.8198, 0.4938, 0.8187], ["O", 0.7978, 0.1794, 0.714], ["O", 0.8037, 0.6599, 0.9595], ["O", 0.5668, 0.0404, 0.7494], ["O", 0.8012, 0.1474, 0.958], ["O", 0.5052, 0.9993, 0.9607], ["O", 0.2068, 0.8139, 0.7464], ["Ti", 0.8993, 0.1695, 0.8095], ["Ti", 0.1755, 0.1673, 0.6785], ["La", 0.8503, 0.9977, 0.9246], ["O", 0.0436, 0.0107, 0.6531], ["O", 0.708, 0.8477, 0.7697], ["O", 0.0049, 0.7192, 0.8298], ["Ti", 0.0093, 0.85, 0.6776], ["La", 0.5583, 0.8411, 0.8367], ["O", 0.5484, 0.1809, 0.9056], ["O", 0.0175, 0.0269, 0.9573], ["O", 0.9131, 0.7672, 0.8914], ["O", 0.7214, 0.3138, 0.771], ["O", 0.3552, 0.1849, 0.655], ["Ti", 0.4957, 0.8332, 0.6732], ["O", 0.4812, 0.9942, 0.8557], ["O", 0.3156, 0.8823, 0.9075], ["O", 0.9658, 0.6833, 0.7012], ["Ti", 0.2046, 0.9748, 0.7378], ["O", 0.0183, 0.5217, 0.9601], ["O", 0.6687, 0.472, 0.7019], ["O", 0.4891, 0.4896, 0.6577], ["O", 0.4046, 0.8766, 0.7038], ["Ti", 0.3175, 0.5389, 0.8081], ["O", 0.3517, 0.1249, 0.7531], ["La", 0.8704, 0.0173, 0.7357], ["O", 0.4358, 0.8635, 0.7971], ["O", 0.1683, 0.0019, 0.6985], ["O", 0.9362, 0.2299, 0.77], ["Ti", 0.6411, 0.6322, 0.9403], ["Ti", 0.3965, 0.034, 0.8861], ["O", 0.334, 0.6738, 0.6551], ["O", 0.2509, 0.3641, 0.8235], ["La", 0.8853, 0.5538, 0.9196], ["O", 0.2774, 0.6261, 0.836], ["O", 0.2126, 0.5629, 0.9105], ["O", 0.1711, 0.3529, 0.9593], ["Ti", 0.8421, 0.5216, 0.6816], ["Ti", 0.6381, 0.1478, 0.9405], ["O", 0.8825, 0.8657, 0.7012], ["O", 0.6377, 0.9068, 0.7072], ["O", 0.9678, 0.4935, 0.6584], ["O", 0.9268, 0.4378, 0.7153], ["La", 0.2123, 0.1697, 0.7903], ["O", 0.0221, 0.1727, 0.896], ["O", 0.4238, 0.6343, 0.702], ["O", 0.6912, 0.3206, 0.9578], ["O", 0.532, 0.1966, 0.703], ["O", 0.2392, 0.9967, 0.8122], ["O", 0.3183, 0.6627, 0.9639], ["O", 0.9424, 0.315, 0.833], ["La", 0.5547, 0.3643, 0.7498], ["O", 0.6334, 0.802, 0.6543], ["O", 0.4562, 0.3066, 0.7976], ["O", 0.6226, 0.738, 0.9055], ["La", 0.0418, 0.9244, 0.8501], ["O", 0.6792, 0.5611, 0.85], ["Ti", 0.6462, 0.6665, 0.7798], ["La", 0.4602, 0.7836, 0.75], ["La", 0.1801, 0.7467, 0.7985], ["O", 0.2712, 0.583, 0.7739], ["O", 0.837, 0.6702, 0.6564], ["La", 0.5053, 0.1043, 0.8013], ["O", 0.9851, 0.5141, 0.7789], ["O", 0.3408, 0.1633, 0.9593], ["O", 0.2723, 0.0927, 0.8765], ["O", 0.1513, 0.4469, 0.6932], ["O", 0.0684, 0.994, 0.7551], ["O", 0.9977, 0.0843, 0.8187], ["O", 0.3255, 0.3816, 0.8864], ["La", 0.6618, 0.6828, 0.6943], ["Ti", 0.1709, 0.5107, 0.9468], ["O", 0.137, 0.8076, 0.6567], ["Ti", 0.5121, 0.3099, 0.677], ["Ti", 0.7337, 0.6966, 0.8782], ["O", 0.8981, 0.4107, 0.8879], ["O", 0.1959, 0.3128, 0.653]]}, "definitions": "The barrier for holes is the channel's valence edge less the insulator's, and that for electrons is the insulator's conduction edge less the channel's. By our own rule, the glass's valence edge passes over one filled level for every 20 anions, which in oxides usually puts it 0.2 to 0.7 eV under the highest, and with nitrogen can put it further. Its conduction edge passes over up to as many empty levels that are spread over fewer than ten atoms.", "run_times": ["r²SCAN and HSE06 on the channel's crystal (4 atoms): 11 s on 16 vCPUs (Intel Xeon).", "melt, quench and vibrations of the glass with PET-MAD, 6 runs (99 atoms): 1,944 to 2,293 s each on 4 vCPUs (AMD EPYC).", "r²SCAN relaxation of the glass in the DFT code, 6 runs (99 atoms): 175 to 718 s each on 16 vCPUs (AMD EPYC, Intel Xeon).", "levels of the glass in the DFT code, once with HSE06 and twice with dielectric-dependent PBE0, 6 runs (99 atoms): 275 to 429 s each on 16 vCPUs (AMD EPYC, Intel Xeon).", "melt and quench of the insulator on the channel with PET-MAD, 10 runs (276 atoms): 981 to 1,899 s each on 16 vCPUs (AMD EPYC).", "r²SCAN relaxation of the stack in the DFT code, 10 runs (366 atoms): 310 to 1,060 s each on 16 vCPUs (AMD EPYC, Intel Xeon)."]}